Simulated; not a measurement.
{"formula": "Cu2ZnSiTe3S", "space_group": "Cm", "property": "point defect", "of": {"defect": "interstitial H"}, "method": {"name": "HSE06 supercell at one k-point, with the atoms held where r²SCAN left them after a search in PBEsol, and corrected for its size", "program": "VASP 6.6.1, with our DFT code for the band gap and the permittivities, our DFT code for the step to the valence-band top, and pydefect 0.10.1 for the correction", "known_error": "Hydrogen's levels were 0.09 eV from measured ones on average in eight semiconductors. Any check of this hybrid's levels against measurement, here or in the notes, used r²SCAN's step from the supercell's highest filled level to the valence-band top. None was repeated with the hybrid's own step, which is used here. That step is calculated in our DFT code, and is taken to be the same in VASP."}, "notes": ["Charges from +1 to −1 were calculated, in a supercell of 48 atoms whose images lie 10.8 Å apart. There, at one mean-value k-point, away from Γ, VASP relaxed twelve defect structures with PBEsol, and then, with r²SCAN, the best at each charge that the defect held. A relaxation stops, often at its first step in the second functional, once it is predicted to gain under 4 meV more in the first or 8 meV in the second, and that gain is counted. One that runs out of steps may have up to 50 meV left. The size correction (after Kumagai and Oba) uses a static permittivity of 11.8 to 12.3 by axis.", "Only its likeliest places were calculated, so a lower one may have been missed. Only the nearest neighbours are listed, so longer bonds may be left out.", "The remaining notes are on the crystal's structure and ground state.", "r²SCAN puts Cu's and Ag's filled d levels too high, so such a compound's gap is typically 0.6 to 1.1 eV too narrow, and can close."], "values": {"host_band_gap_eV": 1.11, "stable_charges": [1, -1], "transition_levels": [{"charges": "+1/-1", "above_valence_band_eV": 0.29, "below_conduction_band_eV": 0.82}]}, "structure": {"cell": {"a": 8.15, "b": 8.236, "c": 7.008, "beta": 124.71}, "sites": [["Cu", "4b", 0, 0.2234, 0], ["Zn", "2a", 0.4683, 0, 0.4627], ["Si", "2a", 0.0046, 0, 0.4626], ["Te", "2a", 0.6222, 0, 0.2084], ["Te", "4b", 0.12, 0.2422, 0.7334], ["S", "2a", 0.1074, 0, 0.2331]], "relaxed_in": "r²SCAN", "starting_structure": "a calculated one from the Open Quantum Materials Database"}, "ground_state": {"method": "r²SCAN", "program": "our DFT code", "energy_above_hull_meV_per_atom": 48, "magnetic_order": "none"}, "notes_on_the_results": {"notes": ["VASP then ran HSE06 on three of the defect's structures and on the perfect cell, with the atoms held. Those are the states that were stable in r²SCAN or might become so, and the hybrid hasn't tested any other charge. The valence-band top is the perfect cell's highest level, moved by HSE06's own step from its k-point to the true top, and the gap of 1.1 eV is HSE06's by our DFT code. These values leave out spin–orbit coupling, which narrows the ground state's gap by 0.06 eV. The step from the perfect cell's highest filled level to the valence-band top is 0.37 eV, by two HSE06 runs in our DFT code on r²SCAN's structures: the perfect supercell at its one k-point, and the crystal's own cell on a k-mesh. Having only one k-point shifts that level, usually downwards through the exact exchange, and counting the step from it cancels that error.", "As the Fermi level rises through the gap, the defect's charge goes from +1 to −1. (+1/−1) lies 0.29 eV above the valence-band top and 0.82 eV below the conduction-band bottom. It takes more than one electron at once (negative U), and there the charge 0 lies 0.26 eV higher by a hydrogen-like estimate.", "Counting from the valence-band top, the study from r²SCAN's energies, in the same gap, has (+1/−1) at 0.32 eV.", "At a charge of +1, it has 1 Cu at 1.62 Å and 1 Te at 1.82 Å. At a charge of −1, it has 1 Si at 1.51 Å."]}, "run_times": {"this_property": ["Our DFT code, r²SCAN single point (8 atoms, 60 k-points): 8 s on 4 vCPUs (Intel Xeon 6975P-C).", "Our DFT code, HSE06 single point with band energies (8 atoms, 75 k-points, bands at 3 k-points): 1.8 min on 16 vCPUs (AMD EPYC).", "Our DFT code, r²SCAN single point with band energies (8 atoms, 100 k-points, bands at 4 k-points): 17 s on 4 vCPUs (Intel Xeon Platinum 8488C).", "Our DFT code, r²SCAN DFPT Γ-point phonons, permittivity and Born charges with their ground state (8 atoms, 200 k-points, further k-points of its own for the field's response): 2.2 min on 16 vCPUs (AMD EPYC).", "pydefect, finite-size charge corrections, 14 runs: 2 to 3 s each on 4 vCPUs, summing to 30 s.", "Our DFT code, HSE06 single point of the perfect supercell for the step to the valence-band top (48 atoms, 1 k-point): 46 s on 16 vCPUs (Intel Xeon).", "Our DFT code, HSE06 single point with band edges for the step to the valence-band top (8 atoms, 125 k-points): 1.9 min on 16 vCPUs (Intel Xeon).", "Its runs, timed or not, include those on the perfect crystal, and the semilocal search for the defect's structures."]}}